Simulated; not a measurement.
{"formula": "MgZrO3", "space_group": "R-3", "property": "infrared spectrum", "method": {"name": "r²SCAN, from the harmonic vibrations at Γ and the Born charges", "program": "dft", "known_error": "In our tests of r²SCAN on 200 measured infrared and Raman lines of 41 crystals, half of the frequencies were within 1.6% and nine in ten within 7%, soft ones worst, but no intensity was compared with a measurement."}, "notes": ["By symmetry, the optical modes are 5Ag + 5Eg, seen in Raman spectra alone; and 4Au + 4Eu, seen in infrared spectra alone.", "Only a few kinds of bond are examined in naming a mode's motion, so it may also stretch others.", "The lines are at their harmonic, transverse frequencies. Stability away from Γ wasn't calculated. Intensities are areas, averaged over directions and for a mole of the formula as it's written. A relative one has the largest as 100, and is null where symmetry forbids the line. Brackets give the direction of the field that is absorbed. Only the main shares of the kinetic energy are given.", "The remaining notes are on the crystal's structure and ground state.", "The gap in r²SCAN is typically 20 to 30% too narrow, by our tests."], "caution": "The crystal's structure or ground state is in some doubt; see the notes after the results.", "values": {"infrared_active_lines": 8, "strongest_line_cm-1": 310, "its_intensity_km_per_mol": 1545, "total_intensity_km_per_mol": 4695, "highest_polar_longitudinal_frequency_cm-1": 738, "lines": [{"frequency_cm-1": 176, "symmetry": "Ag", "relative_intensity": null, "raman_active": true, "kinetic_energy": "Zr 92%"}, {"frequency_cm-1": 245, "symmetry": "Eu (⊥ c)", "relative_intensity": 16, "raman_active": false, "kinetic_energy": "Mg 37%, Zr 32%, O 30%"}, {"frequency_cm-1": 261, "symmetry": "Eg", "relative_intensity": null, "raman_active": true, "kinetic_energy": "O 76%"}, {"frequency_cm-1": 269, "symmetry": "Eg", "relative_intensity": null, "raman_active": true, "kinetic_energy": "Zr 69%, O 26%"}, {"frequency_cm-1": 284, "symmetry": "Au (∥ c)", "relative_intensity": 44, "raman_active": false, "kinetic_energy": "O 73%, Mg 19%", "motion": "stretches Mg–O"}, {"frequency_cm-1": 295, "symmetry": "Ag", "relative_intensity": null, "raman_active": true, "kinetic_energy": "Mg 92%", "motion": "stretches Mg–O"}, {"frequency_cm-1": 310, "symmetry": "Eu (⊥ c)", "relative_intensity": 100, "raman_active": false, "kinetic_energy": "O 53%, Mg 46%", "motion": "stretches Mg–O"}, {"frequency_cm-1": 330, "symmetry": "Eg", "relative_intensity": null, "raman_active": true, "kinetic_energy": "Mg 75%, O 18%", "motion": "stretches Mg–O"}, {"frequency_cm-1": 359, "symmetry": "Au (∥ c)", "relative_intensity": 5, "raman_active": false, "kinetic_energy": "Mg 64%, Zr 20%, O 16%", "motion": "stretches Mg–O"}, {"frequency_cm-1": 371, "symmetry": "Ag", "relative_intensity": null, "raman_active": true, "kinetic_energy": "O 99%"}, {"frequency_cm-1": 420, "symmetry": "Eu (⊥ c)", "relative_intensity": 51, "raman_active": false, "kinetic_energy": "O 95%", "motion": "stretches Zr–O and Mg–O"}, {"frequency_cm-1": 429, "symmetry": "Eg", "relative_intensity": null, "raman_active": true, "kinetic_energy": "O 88%", "motion": "stretches Zr–O and Mg–O"}, {"frequency_cm-1": 452, "symmetry": "Au (∥ c)", "relative_intensity": 26, "raman_active": false, "kinetic_energy": "O 83%, Zr 15%", "motion": "stretches Zr–O"}, {"frequency_cm-1": 475, "symmetry": "Ag", "relative_intensity": null, "raman_active": true, "kinetic_energy": "O 99%", "motion": "stretches Zr–O"}, {"frequency_cm-1": 510, "symmetry": "Eu (⊥ c)", "relative_intensity": 60, "raman_active": false, "kinetic_energy": "O 93%", "motion": "stretches Zr–O"}, {"frequency_cm-1": 593, "symmetry": "Eg", "relative_intensity": null, "raman_active": true, "kinetic_energy": "O 93%", "motion": "stretches Zr–O"}, {"frequency_cm-1": 657, "symmetry": "Au (∥ c)", "relative_intensity": 2, "raman_active": false, "kinetic_energy": "O 98%", "motion": "stretches Zr–O"}, {"frequency_cm-1": 662, "symmetry": "Ag", "relative_intensity": null, "raman_active": true, "kinetic_energy": "O 100%", "motion": "stretches Zr–O and Mg–O"}]}, "structure": {"cell": {"a": 5.335, "c": 14.124}, "sites": [["Mg", "6c", 0, 0, 0.1456], ["Zr", "6c", 0, 0, 0.3588], ["O", "18f", 0.0034, 0.3013, 0.251]], "relaxed_in": "r²SCAN", "starting_structure": "a calculated one from the Alexandria database"}, "ground_state": {"method": "r²SCAN", "program": "dft", "energy_above_hull_meV_per_atom": 70, "magnetic_order": "none"}, "notes_on_the_results": {"notes": ["The Born charges, as means over directions and each element's atoms, are 2.31 for Mg, 4.73 for Zr and −2.35 for O. A line's dipole needn't follow from the mean Born charges, since their principal values run from 3.57 to 5.31 for Zr and from −3.24 to −1.45 for O.", "The remaining notes are on the crystal's structure and ground state.", "Another structure of this formula, one from Alexandria in space group R3c, lies 23 meV per atom below the crystal."]}, "run_times": {"this_property": ["r²SCAN DFPT Γ-point phonons, permittivity and Born charges with their ground state (10 atoms, 98 k-points, further k-points of its own for the field's response): 13 s on 16 vCPUs (AMD EPYC)."]}}